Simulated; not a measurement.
{"formula": "Sb2Se3", "space_group": "Fdd2", "property": "Mössbauer parameters", "of": {"nucleus": "121Sb"}, "method": {"name": "r²SCAN+rVV10", "program": "dft", "known_error": "In our tests its isomer shifts missed 16 measured ones by 0.5 mm/s on average, and its quadrupole couplings missed 83 measured ones of various elements, three of them Sb's, by 10% in the median."}, "notes": ["The parameters are for atoms at rest. Velocities are for the γ ray of 37.13 keV. The coupling is eQVzz, for the ground level's tabulated quadrupole moment Q of −543 mb (Stone, IAEA, INDC(NDS)-0833, 2021).", "The isomer shift is against InSb, from the density at the nucleus by a straight line that is fitted to the measured shifts of 16 sites. In our tests that line put InSb itself at +0.47 mm/s, and not at zero. How well it ranks similar crystals hasn't been tested.", "Spin–orbit coupling is left out, which can move the gradients at and beside Sb. In our tests it moved some heavy elements' by next to nothing, and Bi's in Bi₂Se₃ by over half.", "The remaining notes are on the crystal's structure and ground state.", "The ground state's two gaps alone don't show whether spin–orbit coupling has inverted the bands.", "With spin–orbit coupling a gap in r²SCAN+rVV10 is usually too narrow, unless the bands are inverted, so it needn't be nearer the real one than the gap without."], "caution": "The crystal's structure or ground state is in some doubt; see the notes after the results.", "values": {"sites": {"Sb": {"isomer_shift_mm_per_s": -6.15, "quadrupole_coupling_mm_per_s": 4.52, "Vzz_1e21_V_per_m2": -10.3, "asymmetry": 0.11, "Vzz_axis": "towards a neighbouring Se"}}}, "structure": {"cell": {"a": 12.58, "b": 13.102, "c": 6.902}, "sites": [["Sb", "16b", 0.1213, 0.1967, 0], ["Se", "8a", 0, 0, 0.0743], ["Se", "16b", 0.0502, 0.1352, 0.6148]], "relaxed_in": "r²SCAN+rVV10", "starting_structure": "a calculated one from the Alexandria database"}, "ground_state": {"method": "r²SCAN+rVV10", "program": "dft", "energy_above_hull_meV_per_atom": 107, "magnetic_order": "none"}, "notes_on_the_results": {"notes": ["By Löwdin's projections, Sb's valence shell holds 1.90 s and 2.50 p electrons, of which the p orbital along the axis of Vzz holds 0.87 electrons, and the two across it 0.82 each on average. These counts move charge from anions to cations, so they compare only between sites with like neighbours, and to about 0.03 electron. In our tests an imbalance of under 0.2 electron followed the gradient poorly. In a few test crystals an s electron was worth about −19 mm/s of shift, and a p electron +1.", "The remaining notes are on the crystal's structure and ground state.", "The crystal lies 107 meV per atom above another structure of this formula, a measured one (COD 1537807) in space group Pnma, whose strongest bonds, judged by their lengths, form chains.", "In r²SCAN+rVV10, a gap as narrow as this crystal's is often half the real one, or less."]}, "run_times": {"this_property": ["r²SCAN+rVV10 single point with electric field gradients (10 atoms, 160 k-points): 28 s on 4 vCPUs (AMD EPYC).", "r²SCAN+rVV10 single point (10 atoms, 160 k-points): 48 s on 4 vCPUs (AMD EPYC).", "Together these used 5.1 vCPU-minutes."]}}